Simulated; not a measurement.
{"formula": "VMoIrSi", "space_group": "F-43m", "property": "Bader charges", "method": {"name": "r²SCAN, with Bader's analysis of the density", "program": "our DFT code", "known_error": "In our tests on over 100 crystals, our DFT code's and VASP's mean charges of an element differed by 0.01 e in the median, and by about 0.3 e at most, in perchlorates, where our DFT code's match a calculation with all the electrons."}, "notes": ["A Bader charge is not an oxidation state: in a salt it's usually smaller, and in an alloy it also counts how the atoms share the space.", "Our own script averages the atoms' charges, and gives any maximum of the density on a bond between two like atoms of a non-metal or metalloid to those atoms.", "Electrons between the atoms, as in an electride, count as an atom's unless the density has a maximum there.", "The values leave out spin–orbit coupling."], "structure": {"cell": {"a": 5.999}, "sites": [["V", "4a", 0, 0, 0], ["Mo", "4c", 0.25, 0.25, 0.25], ["Ir", "4d", 0.75, 0.75, 0.75], ["Si", "4b", 0.5, 0.5, 0.5]], "relaxed_in": "r²SCAN", "starting_structure": "a calculated one from the Alexandria database"}, "values": {"mean_charges_e": {"V": 1.13, "Mo": 0.04, "Ir": -1.49, "Si": 0.31}, "mean_basin_volumes_Å3": {"V": 8.9, "Mo": 14.6, "Ir": 18.9, "Si": 11.5}}, "ground_state": {"method": "r²SCAN", "program": "our DFT code", "energy_above_hull_meV_per_atom": 96, "magnetic_order": "none"}, "run_times": {"this_property": ["Our DFT code, r²SCAN single point with Bader charges (4 atoms, 16×16×16 k-mesh): 25 s on 4 vCPUs (Intel Xeon)."]}}